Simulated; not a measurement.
{"formula": "SrAu4Sb", "space_group": "F-43m", "property": "relaxed structure and formation energy", "method": {"name": "r²SCAN", "program": "dft", "known_error": "On alloys and other crystals with few anions or none in our tests, it missed measured formation enthalpies by 0.05 eV per atom and volumes by 1.5% on average. Its competing phases and elements may have used any of our builds. Put on one zero, their energies agreed within 0.13 meV per atom in nine of ten, but about one magnetic run in fifty ended in another state."}, "notes": ["A learned potential took the relaxation's first steps, and DFT finished it. No distortion of lower symmetry was looked for, except any that an order of spins or orbitals brings, so the crystal may be unstable against one.", "The values with spin–orbit coupling rest on a further run, with no atom moved. All the others leave it out.", "The hull is built from a list of measured and predicted phases of these elements, in the same method. Most of those were relaxed by a learned potential and then loosely by DFT, which in a few left the potential's cell as it was.", "In our tests the cohesive energies of 22 transition metals missed by 0.4 eV per atom on average, and a compound carries its elements' errors in proportion.", "The states at the Fermi level are averaged over about 0.1 eV.", "The formation energy is relative to fcc Sr (ferromagnetic in r²SCAN, unlike the real metal; the moments lower that metal by about 8 meV per Sr atom), fcc Au and rhombohedral Sb.", "Our list of phases has no other structure of this formula, so none was compared."], "structure": {"cell": {"a": 8.042}, "sites": [["Sr", "4a", 0, 0, 0], ["Au", "16e", 0.6252, 0.6252, 0.6252], ["Sb", "4c", 0.25, 0.25, 0.25]], "relaxed_in": "r²SCAN", "before_relaxation": {"source": "a calculated one from the Alexandria database", "space_group": "F-43m", "cell": {"a": 8.116}, "sites": [["Sr", "4a", 0, 0, 0], ["Au", "16e", 0.6251, 0.6251, 0.6251], ["Sb", "4c", 0.25, 0.25, 0.25]]}}, "values": {"formation_energy_eV_per_atom": -0.416, "energy_above_hull_meV_per_atom": 93, "cohesive_energy_eV_per_atom": 3.42, "band_gap_eV": 0.0, "states_at_fermi_level_per_eV_per_atom": 0.36, "unenhanced_sommerfeld_coefficient_mJ_per_K2_per_mol_of_atoms": 0.86, "density_g_per_cm3": 12.73, "volume_Å3_per_atom": 21.67, "magnetic_order": "none", "formation_energy_with_spin_orbit_eV_per_atom": -0.414, "band_gap_with_spin_orbit_eV": 0.0, "states_at_fermi_level_with_spin_orbit_per_eV_per_atom": 0.38, "dimensions_of_bonding": 3, "is_polar": false, "nearest_neighbours_Å": {"Au–Au": 2.84, "Au–Sb": 3.33, "Sr–Au": 3.33}, "neighbours": {"Sr": "12 Au at 3.33 Å and 4 Sb at 3.48 Å", "Au": "6 Au (3 at 2.84 and 3 at 2.85 Å), 3 Sr at 3.33 Å and 3 Sb at 3.33 Å [icosahedron]", "Sb": "12 Au at 3.33 Å and 4 Sr at 3.48 Å"}, "lowest_mixture_of_other_formulas": [{"formula": "SrAuSb", "space_group": "P6_3/mmc", "share_of_atoms": 0.5, "formation_energy_eV_per_atom": -1.019}, {"formula": "Au", "share_of_atoms": 0.5}], "energy_above_that_mixture_meV_per_atom": 93}, "notes_on_the_results": {"notes": ["No lower state came from starting with parallel or opposed spins."]}, "run_times": {"relaxation_and_ground_state": ["The learned potential PET-MAD, first guess at the structure, which DFT may not use (6 atoms): 14 s on 4 vCPUs (Intel Xeon).", "r²SCAN single point, 8 runs: from 7 s (6 atoms, 4×4×4 k-mesh, spin-polarised) to 25 s (12 atoms, 108 k-points, spin-polarised, light settings) on 4 vCPUs (AMD EPYC), summing to 1.7 min.", "r²SCAN relaxation (6 atoms, 7×7×7 k-mesh, 4 steps): 11 s on 4 vCPUs (AMD EPYC).", "r²SCAN single point with band energies (6 atoms, 7×7×7 k-mesh, bands at 72 k-points): 15 s on 4 vCPUs (AMD EPYC).", "r²SCAN single point with density of states (6 atoms, 5×5×5 k-mesh, 10×10×10 k-mesh for the density of states): 11 s on 4 vCPUs (AMD EPYC).", "r²SCAN+SOC single point with density of states (6 atoms, 5×5×5 k-mesh, 10×10×10 k-mesh for the density of states): 12 s on 16 vCPUs (AMD EPYC).", "Together these used 13 vCPU-minutes."]}}